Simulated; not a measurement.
{"formula": "BiCrSe2", "space_group": "P2_1/m", "property": "orbital make-up of the electronic states", "method": {"name": "r²SCAN+rVV10, with Löwdin's projections of the states", "program": "our DFT code", "known_error": "In our tests on 61 crystals, our DFT code and VASP agreed within 0.05 eV on a centre and 1 point on a share nine times in ten, but another choice of orbitals often changes a share by 10 to 60% of itself, and typically moves a centre by 0.1 eV, or by 0.3 for an early metal's d and 0.7 for a metal's p."}, "notes": ["Our DFT code projects the states on free atoms' orbitals, made orthogonal by Löwdin's method, and our own script averages over energy, so counts and shares are approximate.", "A shell's centre is the mean energy of the middle 80% of its filled states, over all its element's atoms, and its marks are the means around their 10% and 90% points. Its count includes its share of the bonds, so a formally empty shell has one too.", "Energies are from the Fermi level, and states are counted down to −17 eV. A shell may have gaps between its marks, so its centre is a mean and needn't be a level. Weight in a distant band can pull a mark far out, and the centre too.", "Densities of states are of both spins, and are converged to about 5%, except beside narrow peaks and in dips. Those at the Fermi level are averaged over about 0.1 eV, so beside a steep edge they take in its tail.", "The rest of the states lies in shells that aren't named, such as most elements' outer s, or in no orbital, as between the atoms. Most metals' empty p shells aren't projected on, so their neighbours' counts and shares take in part of that weight.", "These states are calculated without spin–orbit coupling, which would split Bi 6p and Se 4p.", "The remaining notes are on the crystal's structure and ground state.", "Without a U, r²SCAN+rVV10 can turn an insulating sulfide or selenide with moments into a metal, as r²SCAN did GaV₄S₈ in our tests, though most such metals had no gap in HSE06 either.", "r²SCAN+rVV10 can give a metal moments that are too large, or that the real one lacks, and can choose the wrong order."], "caution": "The crystal's structure or ground state is in some doubt; see the notes after the results.", "values": {"filled_shells": {"Bi 6s": {"electrons_per_atom": 1.9, "centre_eV": -10.88, "lower_mark_eV": -12.8, "upper_mark_eV": -6.6}, "Bi 6p": {"electrons_per_atom": 2.8, "centre_eV": -2.87, "lower_mark_eV": null, "upper_mark_eV": -0.7}, "Cr 3d": {"electrons_per_atom": 4.8, "centre_eV": -2.49, "lower_mark_eV": -5.3, "upper_mark_eV": -1.1}, "Se 4p": {"electrons_per_atom": 4.6, "centre_eV": -3.26, "lower_mark_eV": -5.3, "upper_mark_eV": -1.1}}, "states_at_the_fermi_level_per_eV_per_atom": 0.15, "mean_states_per_eV_per_atom_in_ranges_from_the_fermi_level": {"−1.5 to 0 eV": 0.55, "−0.3 to 0 eV": 0.19, "0 to 0.3 eV": 0.15, "0 to 1.5 eV": 0.37}, "shares_at_the_fermi_level_percent": {"Bi 6p": 75, "Se 4p": 11, "Cr 3d": 7, "Bi 6s": 4, "the rest": 4}, "states_at_the_fermi_level_per_eV_per_atom_of_its_element": {"Bi 6s": 0.024, "Bi 6p": 0.43, "Cr 3d": 0.038, "Se 4p": 0.032}}, "structure": {"cell": {"a": 6.226, "b": 3.633, "c": 8.827, "beta": 103.57}, "sites": [["Bi", "2e", 0.2477, 0.25, 0.0028], ["Cr", "2e", 0.7536, 0.25, 0.4983], ["Se", "2e", 0.1396, 0.25, 0.6652], ["Se", "2e", 0.3616, 0.25, 0.3417]], "relaxed_in": "r²SCAN+rVV10", "starting_structure": "a calculated one from the Alexandria database"}, "ground_state": {"method": "r²SCAN+rVV10", "program": "our DFT code", "energy_above_hull_meV_per_atom": 17, "magnetic_order": "antiferromagnetic", "kind_of_order_is_decided_in_this_method": false}, "notes_on_the_results": {"notes": ["Part of Bi 6p lies far down, among the s bands, which pull its lower mark down to −7.5 eV, so that isn't given as a value.", "Within 1.5 eV of the Fermi level the density of states, per eV and atom and averaged over about 0.1 eV, is highest (1.01) at −1.20 eV. Within 1.5 eV of the Fermi level it is lowest (0.15) at the Fermi level.", "The remaining notes are on the crystal's structure and ground state.", "The crystal's relaxation began in space group P3m1 with 4 atoms in the primitive cell, and didn't keep that symmetry.", "The magnetic order is undecided, since the lowest states are too close to rank with confidence.", "The pattern of the opposed spins is in doubt, since the order that was lowest in rougher runs seems to lack a change of structure by which the ground state gained.", "Spin–orbit coupling takes the ground state's density of states at the Fermi level from 0.15 to 0.19 per eV per atom."]}, "run_times": {"this_property": ["Our DFT code, r²SCAN+rVV10 single point with density of states (16 atoms, 160 k-points, 864-point k-mesh for the density of states, spin-polarised): 2.7 min on 16 vCPUs (Intel Xeon)."]}}